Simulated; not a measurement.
{"formula": "CeScSb", "space_group": "I4/mmm", "property": "relaxed structure and formation energy", "method": {"name": "r²SCAN+rVV10", "program": "dft", "known_error": "On compounds with a large volume per atom in our tests, it missed measured formation enthalpies by 0.06 eV per atom and volumes by 1.7% on average."}, "notes": ["A learned potential took the relaxation's first steps, and DFT finished it. No distortion of lower symmetry was looked for, except any that an order of spins or orbitals brings, so the crystal may be unstable against one.", "The hull is built from a list of measured and predicted phases of these elements, in the same method. Most of those were relaxed by a learned potential and then loosely by DFT, which in a few left the potential's cell as it was.", "In our tests the cohesive energies of 22 transition metals missed by 0.4 eV per atom on average, and a compound carries its elements' errors in proportion.", "The states at the Fermi level are averaged over about 0.1 eV.", "r²SCAN leaves the 4f electron of trivalent Ce at the Fermi level, which can make an insulator a metal. A partly filled 4f shell has several states in r²SCAN, and a calculation can end in one that is up to 0.1 eV per atom above the lowest.", "r²SCAN+rVV10 can give a metal moments that are too large, or that the real one lacks, and can choose the wrong order.", "The moment on Ce is the spin alone, without the orbital moment, which opposes the spin and is usually larger."], "values": {"formation_energy_eV_per_atom": -0.965, "energy_above_hull_meV_per_atom": 0, "cohesive_energy_eV_per_atom": 4.75, "band_gap_eV": 0.0, "states_at_fermi_level_per_eV_per_atom": 0.66, "unenhanced_sommerfeld_coefficient_mJ_per_K2_per_mol_of_atoms": 1.56, "density_g_per_cm3": 6.09, "volume_Å3_per_atom": 27.91, "magnetic_order": "ferromagnetic", "kind_of_order_is_decided_in_this_method": true, "net_moment_μB_per_formula_unit": 2.87, "dimensions_of_bonding": 3, "is_polar": false, "nearest_neighbours_Å": {"Sc–Sb": 3.05, "Ce–Sb": 3.28}, "neighbours": {"Ce": "5 Sb (4 at 3.28 and 1 at 3.36 Å), 4 Sc at 3.76 Å and 4 Ce at 3.96 Å", "Sc": "4 Sb at 3.05 Å, 4 Sc at 3.14 Å and 4 Ce at 3.76 Å", "Sb": "4 Sc at 3.05 Å and 5 Ce (4 at 3.28 and 1 at 3.36 Å)"}, "lowest_mixture_of_other_formulas": [{"formula": "Ce4Sb3", "space_group": "I-43d", "share_of_atoms": 0.583, "formation_energy_eV_per_atom": -1.215, "structure_is_from": "the Materials Project"}, {"formula": "Sc2Sb", "space_group": "P4/nmm", "share_of_atoms": 0.25, "formation_energy_eV_per_atom": -0.915, "structure_is_from": "the Materials Project"}, {"formula": "Sc", "share_of_atoms": 0.167}], "energy_above_that_mixture_meV_per_atom": -28}, "structure": {"cell": {"a": 4.446, "c": 16.945}, "sites": [["Ce", "4e", 0, 0, 0.1787], ["Sc", "4c", 0, 0.5, 0], ["Sb", "4e", 0, 0, 0.3768]], "relaxed_in": "r²SCAN+rVV10", "before_relaxation": {"source": "a calculated one from the Materials Project", "space_group": "I4/mmm", "cell": {"a": 4.461, "c": 16.64}, "sites": [["Ce", "4e", 0, 0, 0.175], ["Sc", "4c", 0, 0.5, 0], ["Sb", "4e", 0, 0, 0.3735]]}}, "measured": ["The measured magnetic order is ferromagnetic, by neutron diffraction, at low temperature (Ritter et al., Journal of Physics Condensed Matter, 2014).", "The measured Curie temperature is about 9 K, by neutron diffraction (Ritter et al., Journal of Physics Condensed Matter, 2014).", "A real order can be non-collinear, or repeat over a longer distance than any of the few arrangements that are calculated."], "notes_on_the_results": {"notes": ["The formation energy is relative to fcc Ce, hcp Sc (ferromagnetic in r²SCAN+rVV10, unlike the real metal; the moments lower it by about 40 meV per atom) and rhombohedral Sb.", "An estimate puts this formula's other structure higher. It rests on a stored DFT result in the DFT code's r²SCAN, shifted by a fit to the scale of the DFT code's r²SCAN+rVV10. Only the shift depends on a structure that a learned potential relaxed. The nearest is in space group P4/nmm, and is estimated to lie about 25 meV per atom higher.", "The relaxed crystal is itself among the listed phases, one from the Materials Project, and the Materials Project or the COD lists a sample in its space group.", "Its bands and formation energy have no values with spin–orbit coupling, since the run with it ended with other moments than the run without, which may or may not be the coupling's doing. Those runs have no gap, with the coupling or without it."]}, "run_times": {"relaxation_and_ground_state": ["r²SCAN+rVV10 single point, 11 runs (6 atoms): from 13 s (243 k-points, light settings) to 5.2 min (243 k-points, spin-polarised, light settings) on 4 vCPUs (AMD EPYC), summing to 14 min.", "r²SCAN+rVV10 single point, 9 runs (spin-polarised): from 29 s (12 atoms, 196 k-points, light settings) to 19 min (12 atoms, 288 k-points) on 16 vCPUs (AMD EPYC), summing to 46 min.", "r²SCAN+rVV10 relaxation, 2 runs (spin-polarised): 42 s (6 atoms, 243 k-points, 6 steps) and 2.7 min (12 atoms, 120 k-points, 5 steps) on 16 vCPUs (AMD EPYC).", "r²SCAN+rVV10 relaxation, 2 runs (12 atoms, spin-polarised): 16 min (135 k-points, 6 steps) and 28 min (288 k-points, 5 steps) on 32 vCPUs (AMD EPYC).", "r²SCAN+rVV10 relaxation, with its SCF unconverged, 2 runs (12 atoms, spin-polarised): 3.3 min (135 k-points) and 11 min (288 k-points) on 16 vCPUs (AMD EPYC).", "r²SCAN+rVV10 single point, with its SCF unconverged (12 atoms, 288 k-points, spin-polarised): 6.2 min on 16 vCPUs (AMD EPYC).", "r²SCAN+rVV10 single point with band energies (6 atoms, 512 k-points, bands at 157 k-points, spin-polarised): 41 s on 16 vCPUs (AMD EPYC).", "r²SCAN+rVV10 single point with density of states (6 atoms, 147 k-points, 1,176-point k-mesh for the density of states, spin-polarised): 18 s on 16 vCPUs (AMD EPYC).", "r²SCAN+rVV10+SOC single point with density of states (6 atoms, 147 k-points, 1,176-point k-mesh for the density of states): 93 s on 16 vCPUs (AMD EPYC).", "Together these used 44 vCPU-hours."]}}